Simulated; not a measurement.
{"material": "Fm-3m HoTe(100) on Fd-3m NdPt₂(100)", "family": "joints between two conductors", "design": {"substrate": "NdPt2", "film": "HoTe", "fit": 1}, "method": "One abrupt interface between two stoichiometric slabs in vacuum, at 0 K, with the film strained to the substrate. Indices are on the axes of each space group's standard setting. Each crystal was relaxed beforehand in r²SCAN+rVV10 in VASP. The learned potential PET-MAD ranked its faces and endings, and with D3 chose the arrangement, and but for magnetic metals and some other magnets set the film's thinning and inner displacements and each slab's far face, which DFT holds as they are. r²SCAN+rVV10 in our DFT code (PAW, 480 eV, dipole correction) relaxed up to 6 Å on each side of the interface, and the same atoms of each slab alone, for up to three pairs of endings. The values are those of the pair with the highest work of separation less the cost of its two cuts, which is the potential's less what the bare slabs gain in DFT.", "check_against_measurements": {"summary": "The works were compared with published values for 30 pairs. The 6 pairs of solid elements, whose values rest on estimated surface energies, were 0.27 J/m² off (root mean square), but the 24 of a metal on a carbide, nitride or boride, mostly measured as liquid drops and then raised by 28% (the median by which the solid metals' calculated surface energies exceed their liquids' measured surface tensions), were 1.3 J/m² too high on average, and their differences hardly beat predicting none (1.15 against 1.26 J/m²). The work functions of 41 faces, nearly all of elements, were 0.31 eV off, and 0.11 eV too low on average. Works between other compounds, and the distance, are unchecked. About a fifth of the library was added after this comparison: most of its magnets, ordered alloys and semimetals, every crystal of over 24 atoms, and those with Pr, Nd or a noble gas.", "properties": {"work of separation": {"bar": "missed, with an error in a change of 1.18 J/m², against a bar of 0.45 and 1.44 for predicting no change", "least_change_taken_as_resolved": "1.45 J/m²"}, "contact potential": {"bar": "missed, with an error in a change of 0.41 eV, against a bar of 0.30 and 0.82 for predicting no change", "least_change_taken_as_resolved": "0.45 eV"}}}, "known_limit": "Where our DFT code holds a lanthanide's 4f shell in the core, it uses pslibrary's PAW files with an added f projector. That projector was set by agreement with VASP, so a repeat in VASP isn't wholly independent.", "warnings": ["The 4f electrons of Nd and Ho are held in the core, as for a trivalent atom, by pslibrary's PAW files with an added f projector that was set by agreement with VASP.", "Nothing tests how far the two crystals would react in time, or whether this interface could be grown. Other faces, endings or oxygen contents can give very different values."], "substrate": {"formula": "NdPt2", "space_group": "Fd-3m", "lattice_lengths_A": [7.74, 7.74, 7.74], "face": "(100)", "cells_in_the_ending": 1, "outer_planes_before_relaxing": "Pt₂, Nd at 1.0 Å, Pt₂ at 1.9 Å, Nd at 2.9 Å", "on_the_relaxed_bare_face": "each element's outermost atom lies at a depth of 0.0 Å for Pt and 0.5 Å for Nd", "bare_work_function_eV": 4.3}, "film": {"formula": "HoTe", "space_group": "Fm-3m", "lattice_lengths_A": [6.089, 6.089, 6.089], "face": "(100)", "cells_in_the_ending": 1, "outer_planes_before_relaxing": "HoTe, HoTe at 3.0 Å", "on_the_relaxed_bare_face": "each element's outermost atom lies at a depth of 0.0 Å for Te and 0.7 Å for Ho", "note": "The lattice lengths are the unstrained crystal's, and the bare levels the strained film's.", "bare_work_function_eV": 3.33}, "fit": "8 cells of HoTe(100) on 5 of NdPt₂(100), with [010] along [01-3], in 149.8 Å² and 154 atoms; the film is strained by +0.5% and +0.5% in the plane and +0.1% along its normal", "values": {"work_of_separation_J_per_m2": 1.91, "shortest_distance_across_A": 2.64, "contact_potential_eV": -0.96}, "standard_errors": {}, "definitions": {"work_of_separation_J_per_m2": "The energy to part the interface into two relaxed slabs, with the film still strained.", "shortest_distance_across_A": "The shortest distance between an atom of the substrate and one of the film.", "contact_potential_eV": "The film's work function less the substrate's, on the bare faces that join."}, "search": ["the learned potential PET-MAD, with D3's dispersion, relaxed 30 placings of 3 pairs of endings, and has a work of separation of 1.70 J/m² for this one", "NdPt₂ ends, before relaxing and in one cell of its face, in Pt₂, Nd at 1.0 Å, Pt₂ at 1.9 Å, Nd at 2.9 Å", "HoTe ends, before relaxing and in one cell of its face, in HoTe, HoTe at 3.0 Å", "the potential has no spin, and was given La in place of Nd and Y in place of Ho"], "other_endings": ["in the same DFT with NdPt₂ ending in Pt, Nd at 1.0 Å, Pt₂ at 1.9 Å, Nd at 2.9 Å (the cut goes through a plane of Pt₂, and leaves it partly filled, with Pt), which ranks 0.17 J/m² behind: contact potential −0.39 eV and work of separation 1.79 J/m², with a bare work function of 3.73 eV for NdPt₂ and Ho–Pt nearest across (its joined cell's furthest atom, of Ho, moved 2.57 Å; less sure, for a rearranged joined cell and the start of a reaction or of mixing)", "in the same DFT with NdPt₂ ending in Nd, Pt₂ at 1.0 Å, Nd at 1.9 Å, Pt₂ at 2.9 Å, which ranks 0.25 J/m² behind: contact potential +0.79 eV and work of separation 1.54 J/m², with a bare work function of 2.54 eV for NdPt₂ and Ho–Pt nearest across (its joined cell's furthest atom, of Ho, moved 2.40 Å; less sure, for a rearranged joined cell, a rearranged bare slab and a slab that may have changed form)"], "bonding": "shortest distance across 2.64 Å (Ho–Pt, the film's atom first); contacts within 1.17 times their covalent radii and 0.7 Å of both atoms' shortest: Ho–Pt 10.7 per nm² at 2.64–3.26 Å, Te–Pt 2.7 per nm² at 2.70 Å, Te–Nd 3.3 per nm² at 3.27–3.60 Å, Ho–Nd 1.3 per nm² at 3.48 Å", "structure": {"cell_A": [[5.473, 10.946, 0.0], [-10.946, 5.473, 0.0], [0.0, 0.0, 35.84]], "symbols": "Nd Pt Pt Nd Pt Pt Nd Pt Pt Nd Pt Pt Nd Pt Pt Nd Pt Pt Nd Pt Pt Nd Pt Pt Nd Pt Pt Nd Pt Pt Nd Pt Pt Nd Pt Pt Nd Pt Pt Nd Pt Pt Nd Pt Pt Nd Pt Pt Nd Pt Pt Nd Pt Pt Nd Pt Pt Nd Pt Pt Nd Pt Pt Nd Pt Pt Nd Pt Pt Nd Pt Pt Nd Pt Pt Nd Pt Pt Nd Pt Pt Nd Pt Pt Nd Pt Pt Nd Pt Pt Ho Te Ho Te Ho Te Ho Te Ho Te Ho Te Ho Te Ho Te Ho Te Ho Te Ho Te Ho Te Ho Te Ho Te Ho Te Ho Te Ho Te Ho Te Ho Te Ho Te Ho Te Ho Te Ho Te Ho Te Ho Te Ho Te Ho Te Ho Te Ho Te Ho Te Ho Te Ho Te", "substrate_atoms": 90, "positions_from_the_learned_potential_A": [[-2.74, 8.22, 6.56], [-1.32, 5.47, 7.53], [-4.16, 5.48, 7.52], [-5.48, 8.21, 8.49], [-2.74, 6.85, 9.42], [-2.74, 9.57, 9.42], [-5.47, 5.48, 10.45], [-4.1, 8.21, 11.42], [-1.36, 8.21, 11.41], [-2.73, 5.47, 12.41], [-5.51, 9.58, 13.42], [-5.53, 6.84, 13.37], [-2.81, 8.27, 14.38], [-1.37, 5.52, 15.2], [-4.1, 5.42, 15.19], [-5.52, 8.21, 16.57], [-2.84, 6.89, 17.05], [-2.93, 9.61, 17.38], [-2.74, 13.69, 6.56], [-1.32, 10.94, 7.53], [-4.16, 10.95, 7.52], [-5.48, 13.68, 8.49], [-2.74, 12.33, 9.42], [-2.74, 15.04, 9.42], [-5.47, 10.95, 10.45], [-4.1, 13.68, 11.42], [-1.36, 13.68, 11.41], [-2.73, 10.98, 12.42], [-5.51, 15.03, 13.38], [-5.44, 12.33, 13.38], [-2.72, 13.64, 14.49], [-1.38, 10.9, 15.34], [-4.15, 10.98, 15.37], [-5.48, 13.68, 16.7], [-2.63, 12.31, 17.32], [-7.99, 4.11, 17.39], [-8.22, 8.22, 6.56], [-6.79, 5.47, 7.53], [-9.63, 5.48, 7.52], [-0.01, 2.74, 8.49], [-8.21, 6.85, 9.42], [-8.22, 9.57, 9.42], [0.0, 0.01, 10.45], [-9.57, 8.21, 11.42], [-6.83, 8.21, 11.41], [-8.22, 5.41, 12.42], [0.07, 4.1, 13.38], [0.03, 1.36, 13.41], [-8.21, 8.21, 14.31], [-6.82, 5.35, 15.29], [-9.55, 5.33, 15.33], [0.04, 2.74, 16.57], [-8.16, 6.88, 17.07], [-8.25, 9.54, 17.06], [2.73, 8.22, 6.56], [-6.79, 10.94, 7.53], [1.32, 5.48, 7.52], [-0.01, 8.21, 8.49], [2.73, 6.85, 9.42], [2.73, 9.57, 9.42], [0.0, 5.48, 10.45], [1.37, 8.21, 11.42], [-6.83, 13.68, 11.41], [2.75, 5.54, 12.42], [0.01, 9.57, 13.4], [0.0, 6.86, 13.33], [2.72, 8.26, 14.49], [-6.86, 11.1, 15.33], [1.35, 5.6, 15.29], [-0.15, 8.19, 16.58], [2.5, 6.84, 17.4], [2.64, 9.58, 17.32], [-2.74, 2.74, 6.56], [4.16, 10.94, 7.53], [1.32, 10.95, 7.52], [-0.01, 13.68, 8.49], [-2.74, 1.38, 9.42], [-2.74, 4.09, 9.42], [0.0, 10.95, 10.45], [-4.1, 2.74, 11.42], [-1.36, 2.74, 11.41], [2.74, 10.92, 12.43], [-5.48, 4.08, 13.33], [-0.0, 12.32, 13.4], [-2.65, 2.68, 14.39], [4.16, 10.91, 15.37], [1.38, 10.99, 15.34], [-5.32, 2.77, 16.58], [-2.53, 1.34, 17.38], [-2.64, 4.07, 17.07], [-3.41, 14.36, 28.62], [4.8, 10.26, 29.28], [4.8, 10.25, 26.17], [-3.41, 14.36, 25.67], [-3.37, 14.3, 22.57], [4.83, 10.26, 22.83], [4.24, 10.54, 19.49], [-3.95, 14.64, 19.65], [-6.15, 8.89, 28.62], [2.06, 4.79, 29.28], [2.06, 4.78, 26.17], [-6.15, 8.89, 25.67], [-6.02, 8.82, 22.68], [2.15, 4.75, 22.83], [2.1, 4.76, 19.59], [-6.07, 8.88, 19.73], [-2.04, 10.26, 28.62], [-4.78, 11.63, 29.28], [-4.78, 11.62, 26.17], [-2.04, 10.26, 25.67], [-2.06, 10.3, 22.53], [-4.79, 11.61, 22.83], [-4.22, 11.35, 19.51], [-1.46, 10.05, 19.62], [2.06, 11.63, 28.62], [-0.67, 13.0, 29.28], [-0.67, 12.99, 26.17], [2.06, 11.63, 25.67], [2.1, 11.57, 22.54], [-0.64, 12.99, 22.91], [-1.25, 13.23, 19.77], [1.49, 11.84, 19.64], [-4.78, 4.79, 28.62], [-7.51, 6.15, 29.28], [-7.51, 6.15, 26.17], [-4.78, 4.78, 25.67], [-4.88, 4.82, 22.53], [-7.59, 6.18, 22.83], [-7.53, 6.16, 19.59], [-4.82, 4.8, 19.49], [-0.67, 6.15, 28.62], [-3.41, 7.52, 29.28], [-3.41, 7.52, 26.17], [-0.68, 6.15, 25.67], [-0.56, 6.11, 22.53], [-3.31, 7.47, 22.86], [-3.31, 7.59, 19.68], [-0.61, 6.12, 19.5], [3.43, 7.52, 28.62], [0.69, 8.89, 29.28], [0.69, 8.89, 26.17], [3.43, 7.52, 25.67], [3.41, 7.57, 22.57], [0.67, 8.88, 22.91], [1.27, 8.64, 19.78], [-6.97, 12.72, 19.65], [0.69, 2.05, 28.62], [-2.04, 3.42, 29.28], [-2.04, 3.41, 26.17], [0.69, 2.05, 25.67], [0.58, 2.11, 22.68], [-2.14, 3.46, 22.87], [-2.12, 3.34, 19.69], [0.64, 2.04, 19.73]], "relaxed_positions_A": [[-2.74, 8.22, 6.56], [-1.32, 5.47, 7.53], [-4.16, 5.48, 7.52], [-5.48, 8.21, 8.49], [-2.74, 6.85, 9.42], [-2.74, 9.57, 9.42], [-5.47, 5.48, 10.45], [-4.1, 8.21, 11.42], [-1.36, 8.21, 11.41], [-2.74, 5.47, 12.36], [-5.5, 9.58, 13.36], [-5.52, 6.84, 13.33], [-2.77, 8.27, 14.3], [-1.37, 5.54, 15.13], [-4.1, 5.41, 15.12], [-5.5, 8.25, 16.41], [-2.85, 6.87, 16.96], [-2.94, 9.62, 17.28], [-2.74, 13.69, 6.56], [-1.32, 10.94, 7.53], [-4.16, 10.95, 7.52], [-5.48, 13.68, 8.49], [-2.74, 12.33, 9.42], [-2.74, 15.04, 9.42], [-5.47, 10.95, 10.45], [-4.1, 13.68, 11.42], [-1.36, 13.68, 11.41], [-2.73, 10.98, 12.38], [-5.51, 15.05, 13.33], [-5.44, 12.32, 13.33], [-2.72, 13.65, 14.41], [-1.39, 10.92, 15.27], [-4.15, 10.97, 15.28], [-5.47, 13.68, 16.56], [-2.66, 12.31, 17.24], [-7.98, 4.12, 17.25], [-8.22, 8.22, 6.56], [-6.79, 5.47, 7.53], [-9.63, 5.48, 7.52], [-0.01, 2.74, 8.49], [-8.21, 6.85, 9.42], [-8.22, 9.57, 9.42], [0.0, 0.01, 10.45], [-9.57, 8.21, 11.42], [-6.83, 8.21, 11.41], [-8.23, 5.41, 12.38], [0.05, 4.11, 13.33], [0.03, 1.37, 13.37], [-8.21, 8.21, 14.21], [-6.82, 5.36, 15.2], [-9.55, 5.34, 15.24], [0.03, 2.7, 16.41], [-8.16, 6.88, 16.96], [-8.26, 9.53, 16.96], [2.73, 8.22, 6.56], [-6.79, 10.94, 7.53], [1.32, 5.48, 7.52], [-0.01, 8.21, 8.49], [2.73, 6.85, 9.42], [2.73, 9.57, 9.42], [0.0, 5.48, 10.45], [1.37, 8.21, 11.42], [-6.83, 13.68, 11.41], [2.76, 5.54, 12.38], [0.01, 9.56, 13.38], [0.01, 6.84, 13.27], [2.72, 8.25, 14.41], [-6.87, 11.08, 15.24], [1.35, 5.59, 15.2], [-0.16, 8.17, 16.49], [2.51, 6.82, 17.25], [2.67, 9.58, 17.23], [-2.74, 2.74, 6.56], [4.16, 10.94, 7.53], [1.32, 10.95, 7.52], [-0.01, 13.68, 8.49], [-2.74, 1.38, 9.42], [-2.74, 4.09, 9.42], [0.0, 10.95, 10.45], [-4.1, 2.74, 11.42], [-1.36, 2.74, 11.41], [2.73, 10.92, 12.39], [-5.48, 4.11, 13.27], [-0.01, 12.33, 13.38], [-2.7, 2.68, 14.3], [4.15, 10.92, 15.28], [1.39, 10.97, 15.27], [-5.31, 2.78, 16.48], [-2.53, 1.33, 17.28], [-2.62, 4.08, 16.96], [-3.41, 14.37, 28.43], [4.8, 10.26, 29.1], [4.8, 10.26, 25.99], [-3.42, 14.36, 25.49], [-3.4, 14.29, 22.35], [4.82, 10.27, 22.69], [4.28, 10.55, 19.3], [-3.97, 14.61, 19.47], [-6.15, 8.89, 28.43], [2.06, 4.79, 29.1], [2.06, 4.78, 25.99], [-6.15, 8.89, 25.49], [-6.1, 8.84, 22.51], [2.12, 4.79, 22.68], [2.12, 4.84, 19.41], [-6.1, 8.84, 19.57], [-2.04, 10.26, 28.43], [-4.78, 11.63, 29.1], [-4.78, 11.62, 25.99], [-2.05, 10.26, 25.49], [-2.06, 10.3, 22.39], [-4.8, 11.6, 22.7], [-4.26, 11.33, 19.32], [-1.48, 10.0, 19.51], [2.06, 11.63, 28.43], [-0.68, 13.0, 29.1], [-0.68, 12.99, 25.99], [2.06, 11.63, 25.49], [2.08, 11.59, 22.4], [-0.66, 12.99, 22.75], [-1.29, 13.15, 19.59], [1.5, 11.87, 19.52], [-4.78, 4.79, 28.43], [-7.52, 6.16, 29.1], [-7.52, 6.15, 25.99], [-4.78, 4.79, 25.49], [-4.84, 4.8, 22.43], [-7.57, 6.14, 22.68], [-7.57, 6.09, 19.41], [-4.84, 4.78, 19.43], [-0.68, 6.16, 28.43], [-3.41, 7.52, 29.1], [-3.41, 7.52, 25.99], [-0.68, 6.15, 25.49], [-0.61, 6.13, 22.43], [-3.36, 7.5, 22.71], [-3.34, 7.58, 19.5], [-0.61, 6.15, 19.43], [3.43, 7.52, 28.43], [0.69, 8.89, 29.1], [0.69, 8.89, 25.99], [3.43, 7.52, 25.49], [3.42, 7.58, 22.35], [0.68, 8.88, 22.75], [1.3, 8.73, 19.58], [-6.96, 12.74, 19.47], [0.69, 2.05, 28.43], [-2.04, 3.42, 29.1], [-2.04, 3.41, 25.99], [0.69, 2.05, 25.49], [0.65, 2.09, 22.51], [-2.09, 3.43, 22.71], [-2.11, 3.35, 19.51], [0.66, 2.09, 19.57]], "largest_force_eV_per_A": 0.028}, "run_times": ["structure search with the learned potential PET-MAD and D3 (154 atoms): 392 s on 16 vCPUs (AMD EPYC).", "r²SCAN+rVV10 relaxation of a slab in our DFT code, 7 runs (64 to 154 atoms): 103 to 961 s each on 16 vCPUs (Intel Xeon).", "r²SCAN+rVV10 single point of a slab in our DFT code, 3 runs (154 atoms): 533 to 908 s each on 60 vCPUs (AMD EPYC, Intel Xeon).", "r²SCAN+rVV10 single point of a slab in our DFT code, 4 runs (64 to 90 atoms): 219 to 546 s each on 16 vCPUs (AMD EPYC, Intel Xeon)."]}